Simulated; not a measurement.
{"formula": "Nb6MnIn", "space_group": "Pm-3", "property": "optical response and colour of a metal", "method": {"name": "r²SCAN", "program": "dft", "known_error": "In our tests on 21 metals, its reflectance near 633 nm missed the measured one by 4 percentage points in the median, but by 19 to 28 in copper, TiN and AuAl₂, and in an earlier test by 38 in VN."}, "notes": ["The spectrum is that of independent particles, without local fields or spin–orbit coupling. The free electrons' damping isn't calculated, but taken as 0.1 eV. The transitions between bands are smeared by 0.1 eV, and their lifetimes, which would smooth peaks and dips, are left out.", "A reflectance is a flat surface's at normal incidence, and the colour is that of its mirror reflection in daylight. They and ε are means over polarisations. The film is free-standing and has that mean ε, and the sunlight is AM1.5G. The sphere is far smaller than the wavelength, and a value for a range is a mean over photon energy.", "These are the figures of the magnetic order that is given, and can change much with that order. The plasma energy and colour can be far off if the moments are false.", "The lowest plasmon is taken as the first energy at which ε₁ rises through zero with an ε₂ under 2, or under 5 if that zero is sharp. The strongest peak of energy loss can lie far higher. Over 8 eV ε₁ often grazes zero, so the plasmon can be many eV wide, and another zero could have counted. Its energy hasn't been tested against measurement.", "The remaining notes are on the crystal's structure and ground state.", "r²SCAN can give a metal moments that are too large, or that the real one lacks, and can choose the wrong order."], "structure": {"cell": {"a": 5.238}, "sites": [["Nb", "6f", 0.2419, 0, 0.5], ["Mn", "1a", 0, 0, 0], ["In", "1b", 0.5, 0.5, 0.5]], "relaxed_in": "r²SCAN", "starting_structure": "a calculated one from the Alexandria database"}, "values": {"unscreened_plasma_energy_of_free_electrons_eV": 3.05, "lowest_plasmon_eV": 19.08, "interband_onset_eV": null, "reflectance_percent": {"450 nm": 59, "550 nm": 62, "633 nm": 65, "650 nm": 65}, "permittivity_at_633_nm": {"ε1": -7.5, "ε2": 29}, "interband_ε2": {"0.5 eV": 113, "0.75 eV": 82, "1 eV": 72, "1.25 eV": 57, "1.5 eV": 41, "2 eV": 28, "3 eV": 15, "5 eV": 10}, "plasmonic_quality_−ε1/ε2_at_633_nm": 0.26, "colour_CIELAB": {"L*": 83, "a*": 0, "b*": 3, "C*": 3}, "sunlight_absorbed_by_an_opaque_piece_percent": 34, "daylight_through_a_10_nm_film_percent": 16, "absorption_of_a_small_sphere_in_water_um2_per_um3": {"400 to 700 nm": 13, "700 to 1350 nm": 3.1}, "mean_interband_ε2_from_800_to_2500_nm": 70}, "ground_state": {"method": "r²SCAN", "program": "dft", "energy_above_hull_meV_per_atom": 9, "magnetic_order": "ferrimagnetic"}, "notes_on_the_results": {"notes": ["The mean ε₁ first rises through zero at 0.28 eV, but with an ε₂ of 144 that is too damped to count as a plasmon. The lowest zero that is sharp, or has little loss, is the plasmon at 19.08 eV.", "The mean ε₂ of the transitions between bands is already over 1 at 0.3 eV, the lowest energy that is looked at, so no onset is given. A clear window, in which it stays under 1 just above the plasmon, is looked for only where the plasmon lies under 5 eV.", "The absorption of a small sphere of it in water has no strong, clear peak between 0.5 and 5 eV, but rises to 52 μm² per μm³ by 5 eV. The sphere's plasmon needs ε₁ near −3.5 and a small ε₂."]}, "run_times": {"this_property": ["r²SCAN single point with independent-particle optics (8 atoms, 686 k-points, 134 bands, k·p interpolation between the k-points, spin-polarised): 3.6 min on 4 vCPUs (Intel Xeon)."]}}